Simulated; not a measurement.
{"what": "Modifying a surface, as before an etch: OH replaced by F, on hydroxylated α-Al₂O₃(0001), with 15.3 bridging OH per nm²", "coverage": "14 exchanges in the cell, which is 10.2 per nm², or 2 for each (1×1) cell of the unreconstructed face", "series": "The coverage changes, through 1, 7, 14 and 21 in the cell.", "method": "Plane-wave PAW DFT in our DFT code, with a smooth cutoff centred on 570 eV, a Γ-centred 2×2 mesh, a dipole correction, and Gaussian smearing of 0.02 eV, extrapolated to zero. Slabs and gases were relaxed in r²SCAN+rVV10. RPBE, rev-vdW-DF2 and HSE06 are single points on the r²SCAN+rVV10 structures and lattice, and of those only rev-vdW-DF2 has dispersion. The cell keeps the untreated lattice, so a modified layer can be strained. Energies have no zero-point, thermal or spin–orbit terms, and none is a barrier. Each slab's energy had a search for lower electronic states, spin-polarised ones included (a lighter one in HSE06). Each gas is the lowest of a few shapes, in each functional's own lowest spin, which needn't be the measured ground state.", "starting_surface": "Al₄₉H₂₁O₈₄, over 137.0 Å². The slab was cut from the bulk crystal, with 4 Al–O₃–Al layers, of which the lowest is held. Each outer Al was replaced by three H. Its back is bare and relaxed.", "search": "Basin hopping with short anneals, on the learned potentials PET-MAD-XS and PET-MAD-S (1.6), which have no spin, tried 60,082 structures, with the added atoms on the surface, in its bonds and beneath it. The lowest structures with other added elements were also tried here, first on a learned potential. The surface's own atoms could move, but none was added or lost beyond the exchange, which fixes only the net composition. A structure didn't count if a molecule had come off (but for a hydride that hydrogen bonds hold), if two like added atoms had bonded, if one lay among the held atoms, or if it stood over 6 Å above the starting top. DFT calculated 16 of them and relaxed 14, with PET-MAD-S choosing the optimiser's steps. The lowest in this cell needn't be the real surface's form, nor one that it can reach.", "known_errors": "This surface's values haven't been checked against measurements. On elemental metals, r²SCAN+rVV10 overbound 14 measured adatoms by a mean 12% of their bonds (0.41 eV), and RPBE erred by 5%. Against nine measured enthalpies of reactions among main-group gases, the bare electronic energies were off by a mean 2% (0.16 eV) in r²SCAN+rVV10, 8% in RPBE, 5% in rev-vdW-DF2 and 2% in HSE06. Against four of tungsten's fluorides, which also lack spin–orbit coupling, r²SCAN+rVV10 overbound by a mean 7% (0.9 eV). Removal energies haven't been checked against measurements, and aren't etch rates. They can jump by several eV between coverages, with how well the hole heals. Of about 1,600 whose remaining atoms another calculation also reached, a fifth were over 10% lower with the rest in its lowest known form. RPBE's removal energies can be far below the others'. In one test each on Si, TiN and HfO₂, relaxing the slabs in RPBE at its own volume raised them by 1, 5 and 19% (up to 0.65 eV), which closed under a fifth of that difference. A second search, twice as hard and from another seed, ended over 0.05 eV a cell above or below the first in 3 of 78 plain overlayers, and in 33 of 76 rebuilt layers. Those 33 differed by a median 3% of the mean reaction energy (0.04 eV), and four by over 10%. On the same structures and one k-point, VASP differed from our DFT code by a mean 0.7% in both 173 reaction energies (0.01 eV) and 100 removal energies (0.03 eV).", "lowest_structure_in_r²SCAN+rVV10": "The added atoms lie on the surface, and break none of its back bonds.", "reaction_energies_eV (negative is downhill)": [{"reaction": "OH(surface) + HF(g) → F(surface) + H₂O(g)", "mean_from_the_starting_surface": {"r²SCAN+rVV10": -0.55, "RPBE": -0.65, "rev-vdW-DF2": -0.51, "HSE06": -0.57}, "methods_on_its_sign": "they agree", "mean_from_7_to_14_in_the_cell": {"r²SCAN+rVV10": -0.41, "RPBE": -0.5, "rev-vdW-DF2": -0.37, "HSE06": -0.43}}, {"reaction": "OH(surface) + 1/2 F₂(g) → F(surface) + 1/2 O₂(g) + 1/2 H₂(g)", "mean_from_the_starting_surface": {"r²SCAN+rVV10": -0.88, "RPBE": -0.98, "rev-vdW-DF2": -0.8, "HSE06": -0.87}, "methods_on_its_sign": "they agree"}], "taking_off_an_atom": {"about": "The energy to take one atom of the surface into the gas, alone or with ligands from within 5 Å. PET-MAD-S ranked up to 12 unlike atoms that have enough within that reach, mostly with only their own and the nearest others, and DFT relaxed what the easiest of those left behind. That had no further search, so each value is an upper bound on its reaction's energy in this cell. A lone atom was taken from a modified site. Bonds and moves are net changes, since a like atom can drop into the hole. Only these products were tried.", "from_this_surface": [{"leaves_as": "AlF₃(g)", "its_unpaired_electrons_in_r²SCAN+rVV10": 0, "energy_eV": {"r²SCAN+rVV10": 4.81, "RPBE": 2.34, "rev-vdW-DF2": 3.98, "HSE06": 3.72}, "methods_on_the_sign": "they agree", "bonds_cut": {"Al–O": 4, "Al–F": 4}, "net_bonds_gained_by_the_rest": {"Al–O": 1}, "its_ligands": "It had 2 of its 3 ligands, and took 1 from other atoms.", "atoms_tried": 3, "largest_move_of_the_rest_Å": 5.79}]}, "the_modified_layer": {"about": "All in r²SCAN+rVV10, as means over each group. For the surface's own atoms, two numbers are the values before and after the modification. Bonds are judged by distance. A back bond joins two of the starting surface's atoms, other than H and terminal groups, and counts as broken once it's 25% longer or another atom has gone into it. ICOHP (more negative for a stronger covalent bond, and not a bond energy) and the bond order ICOBI come from our DFT code's own, still provisional projection, and compare only between bonds of the same elements. Bader's charges are left out where their basins are in doubt. Löwdin's depend on the projection, and show only trends.", "added_atoms": [{"atoms": "14 F, bonded to 2 Al", "height_over_those_Å": 0.98, "Bader_charge_e": -0.9, "Löwdin_charge_e": -0.47, "F–Al": {"length_Å": 1.823, "range_Å": [1.76, 1.89], "ICOHP_eV": -5.09, "ICOBI": 0.36}}], "lowest_and_highest_added_atom_over_the_starting_top_Å": [-0.95, -0.94], "mean_distance_to_the_nearest_like_added_atom_Å": {"F": 2.55}, "the_surface's_atoms": [{"atoms": "14 Al, bonded to 2 F of the added atoms", "rise_Å": -0.01, "Bader_charge_e": [2.6, 2.61], "change_of_Löwdin_charge_e": 0.08, "back_bonds_an_atom": {"before": 6.0, "kept": 4.0, "lost_in_the_exchange": 2.0}, "kept_back_bonds": {"to": "O", "length_Å": [1.9, 1.885], "ICOHP_eV": [-4.74, -4.84], "ICOBI": [0.397, 0.405]}}], "broken_back_bonds_in_the_cell": 0}, "levels_eV": {"about": "The edges are the highest filled and lowest empty levels on the mesh, from the vacuum over the top face. The whole slab's are often states of its untreated back, so the upper half's take only levels with a third or more of their weight above about the starting slab's middle, and can jump by 1 eV or more as a level crosses that share. They are a thin slab's, which may be surface states, and aren't the bulk's ionisation energy or electron affinity.", "edges": {"r²SCAN+rVV10": {"before": {"whole_slab": [-5.57, -0.57], "upper_half": [-5.71, -0.57]}, "after": {"whole_slab": [-8.14, -2.65], "upper_half": [-8.27, -0.86]}}, "HSE06": {"before": {"whole_slab": [-6.32, -0.63], "upper_half": [-6.5, -0.63]}, "after": {"whole_slab": [-8.99, -2.69], "upper_half": [-9.15, -0.85]}}}, "rise_of_the_vacuum_level_over_the_held_atoms'_potential": {"r²SCAN+rVV10": 2.56, "RPBE": 2.46, "rev-vdW-DF2": 2.47, "HSE06": 2.66}}, "other_structures": {"others_that_r²SCAN+rVV10_relaxed_to_within_0.01_to_0.2_eV_a_cell": 7, "some_with_other_sites_or_bonds (which needn't be the next lowest)": [{"r²SCAN+rVV10_energy_above_this_one_eV_a_cell": 2.11, "added_atoms": "13 F bonded to 2 Al; 1 F bonded to 3 Al, with at least one of those over 0.6 Å above it. Broken bonds of the surface's own: 0."}]}, "structure": {"about": "Relaxed in r²SCAN+rVV10, in Cartesian Å, and without its 70 deepest atoms.", "cell": [[12.576, 0.0, 0.0], [-6.288, 10.891, 0.0], [0.0, 0.0, 27.0]], "added": ["F 9.58 1.19 8.54", "F 0.60 4.30 8.54", "F 4.19 7.41 8.54", "F -4.79 10.52 8.54", "F 5.09 2.75 8.54", "F -0.30 8.97 8.54", "F 8.68 5.86 8.54", "F -2.89 8.20 8.53", "F 5.19 9.75 8.53", "F 6.99 0.42 8.53", "F 6.09 5.09 8.53", "F 2.50 1.98 8.53", "F 1.60 6.64 8.53", "F -1.99 3.53 8.53"], "others": ["H 0.16 2.08 8.97", "H 2.85 9.86 8.97", "H 8.24 3.64 8.97", "H 4.65 0.53 8.97", "H 3.75 5.19 8.97", "H 7.34 8.30 8.97", "H -0.74 6.75 8.97", "O -0.50 1.48 8.60", "O -2.29 10.82 8.60", "O 3.10 4.59 8.60", "O 2.20 9.26 8.60", "O 7.59 3.04 8.60", "O 6.69 7.71 8.60", "O -1.39 6.15 8.60", "Al 12.56 0.02 7.71", "Al -0.91 4.68 7.71", "Al -1.81 9.35 7.71", "Al 3.58 3.13 7.71", "Al 2.68 7.80 7.71", "Al 8.07 1.57 7.71", "Al 7.17 6.24 7.71", "Al 0.91 9.85 7.39", "Al 5.40 8.30 7.39", "Al 10.79 2.07 7.39", "Al 2.70 0.52 7.39", "Al 1.80 5.18 7.39", "Al 6.30 3.63 7.39", "Al -2.69 6.74 7.39", "O 2.20 3.59 6.47", "O 1.30 8.26 6.47", "O 6.69 2.04 6.47", "O 5.79 6.70 6.47", "O 11.18 0.48 6.47", "O -2.29 5.15 6.47", "O -3.19 9.82 6.47", "O -0.62 3.23 6.46", "O -1.52 7.90 6.46", "O 3.87 1.68 6.46", "O 2.97 6.35 6.46", "O 8.36 0.12 6.46", "O 7.46 4.79 6.46", "O 6.56 9.46 6.46", "O 0.22 5.63 6.46", "O -0.68 10.30 6.46", "O 3.81 8.74 6.46", "O 9.20 2.52 6.46", "O 1.12 0.96 6.46", "O 4.71 4.07 6.46", "O 8.30 7.19 6.46", "Al 0.90 2.59 5.62", "Al 0.00 7.26 5.62", "Al 5.39 1.04 5.62", "Al 4.49 5.70 5.62", "Al 3.59 10.37 5.62", "Al 8.98 4.15 5.62", "Al -4.49 8.82 5.62"]}, "run_times": ["r²SCAN+rVV10 relaxation of the starting surface in our DFT code, with other functionals' single points (154 atoms): 401 s on 16 vCPUs (AMD EPYC).", "r²SCAN+rVV10 relaxations of a gas in our DFT code, with other functionals' single points, 6 runs (2 to 4 atoms): 29 to 1,851 s each on 8 vCPUs (AMD EPYC).", "r²SCAN+rVV10 relaxations with the treatment undone, in our DFT code (154 atoms): 329 s on 16 vCPUs (AMD EPYC).", "HSE06 single points in our DFT code, from r²SCAN+rVV10's states (154 atoms): 37 s on one H100.", "basin hopping on the learned potentials PET-MAD-XS and PET-MAD-S (1.6), 2 runs (140 atoms): 6,970 to 8,944 s each on 16 vCPUs (AMD EPYC).", "r²SCAN+rVV10 relaxations of a coverage's candidates in our DFT code, with other functionals' single points (140 atoms): 2,698 s on 16 vCPUs (Intel Xeon).", "relaxations with a learned potential, and not DFT, 2 runs (140 atoms): 1 to 3 s each on one shared H100.", "r²SCAN+rVV10 relaxations of the surfaces that products leave behind, in our DFT code, with other functionals' single points (136 atoms): 524 s on 16 vCPUs (AMD EPYC).", "HSE06 single points in our DFT code, from r²SCAN+rVV10's states (140 atoms): 3,096 s on 32 vCPUs (Intel Xeon)."]}